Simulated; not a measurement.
{"formula": "ScPd2In4", "space_group": "P4/mmm", "property": "electric field gradients and quadrupole couplings", "method": {"name": "r²SCAN", "program": "our DFT code", "known_error": "In our tests on 74 crystals, 83 quadrupole couplings of various elements lay typically 10% from the measured ones, and within 25% four times in five, though small ones can be far off."}, "notes": ["The gradients are for atoms at rest. Vzz is the tensor's principal value of largest size. A coupling is the size of eQVzz/h, for the isotope's tabulated quadrupole moment Q (Stone, IAEA, INDC(NDS)-0833, 2021). A site's number counts its element's sites in the structure's order.", "Spin–orbit coupling is left out, which can move the gradients at and beside In. In our tests it moved some heavy elements' by next to nothing, and Bi's in Bi₂Se₃ by over half."], "caution": "Some of these results are doubtful; see the notes after them.", "structure": {"cell": {"a": 4.548, "c": 6.911}, "sites": [["Sc", "1a", 0, 0, 0], ["Pd", "1b", 0, 0, 0.5], ["Pd", "1c", 0.5, 0.5, 0], ["In", "4i", 0, 0.5, 0.2746]], "relaxed_in": "r²SCAN", "starting_structure": "a calculated one from the Alexandria database"}, "values": {"sites": {"Sc": {"Vzz_1e21_V_per_m2": 0.46, "asymmetry": 0.0, "isotope": "45Sc", "quadrupole_coupling_size_MHz": 2.45, "highest_NQR_line_MHz": 0.526}, "Pd1": {"Vzz_1e21_V_per_m2": -1.94, "asymmetry": 0.0, "isotope": "105Pd", "quadrupole_coupling_size_MHz": 30.9, "highest_NQR_line_MHz": 9.27}, "Pd2": {"Vzz_1e21_V_per_m2": 2.72, "asymmetry": 0.0, "isotope": "105Pd", "quadrupole_coupling_size_MHz": 43.5, "highest_NQR_line_MHz": 13.0}, "In": {"Vzz_1e21_V_per_m2": 11.8, "asymmetry": 0.45, "Vzz_axis": "at right angles to c", "isotope": "115In", "quadrupole_coupling_size_MHz": 220, "highest_NQR_line_MHz": 36.0}}}, "ground_state": {"method": "r²SCAN", "program": "our DFT code", "energy_above_hull_meV_per_atom": 19, "magnetic_order": "none"}, "notes_on_the_results": {"notes": ["By Löwdin's projections, In's p orbital along the axis of Vzz holds 0.60 electrons, and the two across it 0.77 each on average. These counts move charge from anions to cations, so they compare only between sites with like neighbours, and to about 0.03 electron. In our tests an imbalance of under 0.2 electron followed the gradient poorly.", "The gradient at Pd1 and Pd2 is what is left of large parts that cancel. In our repeats of gradients over 0.3 × 10²¹ V/m² that passed our other checks, our DFT code's and VASP's sizes differed by over a quarter at 3 of 36 sites of Pd and 12 of 55 of Pt.", "At Sc, Pd1 and Pd2, a coarser mesh of k-points may change the gradient by up to a quarter, or by 0.04 × 10²¹ V/m² where it is small."]}, "run_times": {"this_property": ["Our DFT code, r²SCAN single point with electric field gradients (7 atoms, 2,592 k-points): 10 s on 16 vCPUs (AMD EPYC).", "Our DFT code, r²SCAN single point with electric field gradients (7 atoms, 1,372 k-points): 17 s on 4 vCPUs (AMD EPYC).", "Our DFT code, r²SCAN single point (7 atoms, 640 k-points): 16 s on 4 vCPUs (AMD EPYC).", "Together these used 4.9 vCPU-minutes."]}}